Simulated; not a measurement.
{"formula": "ZrSe2.25S0.75", "space_group": "P2_1/m", "property": "random alloy", "of": {"alloy": "Zr(Se1-xSx)3", "x": 0.25}, "method": {"name": "r²SCAN+rVV10 on a special quasirandom cell of 96 atoms, at 0 K and without the entropy of mixing; the gap is HSE06's without spin–orbit coupling, self-consistent on one k-point, plus what a dense mesh adds in the end members, and with degenerate band edges averaged", "program": "The DFT code, and icet 4.0 for the arrangement", "known_error": "In our tests on 150 semiconductors to which it gave 1 to 4 eV, HSE06 missed the measured gap by 0.3 eV on average, and was up to about 1 eV too narrow in ionic ones; in 15 alloys, mostly of tetrahedral semiconductors, its bowing was 0.2 eV off on average."}, "notes": ["The distances are means over each shared site's 1 or 4 nearest atoms.", "S is spread evenly over 3 kinds of site, though real atoms may prefer one.", "Coordinates of k are in the reciprocal axes of the conventional cell."], "structure": {"cell": {"a": 5.361, "b": 3.73, "c": 9.434, "beta": 97.51}, "sites": [["Zr", "2e", 0.2147, 0.25, 0.3447], [{"Se": 0.75, "S": 0.25}, "2e", 0.0399, 0.25, 0.8257], [{"Se": 0.75, "S": 0.25}, "2e", 0.6166, 0.25, 0.8303], [{"Se": 0.75, "S": 0.25}, "2e", 0.7372, 0.25, 0.4462]], "relaxed_in": "r²SCAN+rVV10", "starting_structure": "one between the relaxed ZrSe3 and ZrS3, both begun in the structure of ZrSe3, which is a measured one from the Crystallography Open Database"}, "values": {"band_gap_eV": 1.31, "band_gap_with_spin_orbit_eV": 1.27, "gap_type": "indirect", "valence_top_at": "near k = (0.1, 0, −0.01)", "conduction_bottom_at": "zone-boundary point k = (0.5, 0, 0)", "least_direct_gap_eV": 1.52, "gaps_to_the_conduction_edge_at_other_points_eV": {"zone-boundary point k = (0.5, 0, −0.5)": 1.36, "zone-boundary point k = (0, 0, 0.5)": 1.44}, "bowing_at_this_x_eV": 0.4, "end_members_gaps_in_this_structure_eV": {"ZrSe3": 1.04, "ZrS3": 2.04}, "mixing_energy_meV_per_atom": 7.2, "interaction_parameter_eV_per_shared_site": 0.051, "formation_energy_eV_per_atom": -1.285, "density_g_per_cm3": 5.2, "volume_Å3_per_atom": 23.38, "volume_above_vegards_law_percent": 0.5, "mean_nearest_neighbour_distances_Å": {"Zr–Se": 2.79, "Zr–S": 2.72, "Se–Se": 2.35, "Se–S": 2.22, "S–S": 2.08}}, "ground_state": {"method": "r²SCAN+rVV10", "program": "dft", "energy_above_hull_meV_per_atom": 23}, "notes_on_the_results": {"notes": ["The gap with spin–orbit coupling is HSE06's, less the 0.04 eV that the coupling takes from r²SCAN+rVV10's gap in this cell.", "The bowing is of the gap from near k = (0.1, 0, −0.01) to zone-boundary point k = (0.5, 0, 0), which is 1.04 eV in ZrSe3 and 2.41 in ZrS3.", "Among measured and predicted phases the hull is of ZrSe2S (P2_1/m) and ZrSe3 (P2_1/m), and lies 16 meV per atom below the end members in this structure, from which the mixing energy is taken.", "The structure is the supercell's average, in ZrSe3's symmetry, and the atoms lie up to 0.21 Å from its sites. A learned potential took the relaxation's first steps, and DFT finished it.", "The formation energy is relative to ω-Zr (lower in r²SCAN+rVV10 than its usual form), orthorhombic S₈ and trigonal Se."]}, "run_times": {"this_property": ["r²SCAN+rVV10 single point, 2 runs (8 atoms): 15 s (48 k-points, spin-polarised) and 30 s (256 k-points) on 4 vCPUs (Intel Xeon).", "r²SCAN+rVV10 relaxation, 2 runs (8 atoms): 8 s (210 k-points, 4 steps) and 18 s (96 k-points, 8 steps) on 16 vCPUs.", "r²SCAN+rVV10 single point with band energies (8 atoms, 120 k-points, bands at 191 k-points): 10 s on 16 vCPUs (Intel Xeon).", "r²SCAN+rVV10 single point with band energies, 3 runs (8 atoms, 120 k-points): from 14 s (bands at 11 k-points) to 23 s (bands at 29 k-points) on 4 vCPUs (Intel Xeon), summing to 54 s.", "The learned potential PET-MAD, first guess at the structure, which DFT may not use (8 atoms): 13 s on 4 vCPUs (Intel Xeon).", "r²SCAN+rVV10 single point, 4 runs (8 atoms): from 15 s to 24 s (both of those: 96 k-points) on 4 vCPUs (Intel Xeon), summing to 81 s.", "r²SCAN+rVV10 relaxation, 3 runs (8 atoms): from 11 s (60 k-points, 4 steps) to 20 s (60 k-points, 8 steps) on 4 vCPUs (Intel Xeon), summing to 47 s.", "r²SCAN+rVV10 relaxation, 2 runs: 5 s (8 atoms, 210 k-points, 3 steps) and 5.1 min (96 atoms, 2×2×2 k-mesh, 6 steps) on 16 vCPUs.", "r²SCAN+rVV10 single point with band energies, 2 runs: 3 s (8 atoms, 60 k-points, bands at 125 k-points) and 82 s (96 atoms, 1 k-point, bands at 4 k-points) on 16 vCPUs.", "r²SCAN+rVV10 single point with band energies, 4 runs (8 atoms): from 7 s (60 k-points, bands at 10 k-points) to 14 s (60 k-points, bands at 38 k-points) on 4 vCPUs (Intel Xeon), summing to 41 s.", "The learned potential PET-MAD, relaxations of the shaken end members, with the choice of their supercell (96 atoms): 33 s on 4 vCPUs (Intel Xeon).", "HSE06 single point with band energies, 4 runs (8 atoms, bands at 4 k-points): from 10 s (96 k-points) to 54 s (80 k-points) on 16 vCPUs, summing to 98 s.", "icet and the learned potential PET-MAD, search for a special quasirandom structure, and its relaxation to start DFT from (96 atoms): 70 s on 4 vCPUs (AMD EPYC).", "r²SCAN+rVV10+SOC single point with band energies, 2 runs (8 atoms, 12 k-points, bands at 4 k-points): 17 to 27 s each on 4 vCPUs (Intel Xeon).", "r²SCAN+rVV10+SOC single point with band energies (96 atoms, 1 k-point, bands at 2 k-points): 1.9 min on 16 vCPUs (AMD EPYC).", "HSE06 single point with unfolded bands (96 atoms, 1 k-point, bands at 4 k-points): 63 min on 32 vCPUs (Intel Xeon).", "Together these used 37 vCPU-hours.", "Its runs, timed or not, include those on its pure end members."]}}